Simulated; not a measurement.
{"formula": "Fe2NiRh", "space_group": "I4/mmm", "property": "relaxed structure and formation energy", "method": {"name": "r²SCAN", "program": "dft", "known_error": "On magnetic metals in our tests, it missed measured formation enthalpies by 0.08 eV per atom and volumes by 2% on average. Its competing phases and elements may have used any of our builds. Put on one zero, their energies agreed within 0.13 meV per atom in nine of ten, but about one magnetic run in fifty ended in another state."}, "notes": ["A learned potential took the relaxation's first steps, and DFT finished it. No distortion of lower symmetry was looked for, except any that an order of spins or orbitals brings, so the crystal may be unstable against one.", "The hull is built from a list of measured and predicted phases of these elements, in the same method. Most of those were relaxed by a learned potential and then loosely by DFT, which in a few left the potential's cell as it was.", "In our tests the cohesive energies of 22 transition metals missed by 0.4 eV per atom on average, and a compound carries its elements' errors in proportion.", "The states at the Fermi level are averaged over about 0.1 eV.", "The formation energy is relative to ferromagnetic bcc Fe, ferromagnetic fcc Ni and fcc Rh.", "Our list of phases has no other structure of this formula, so none was compared.", "r²SCAN puts the magnetic metals Cr, Fe and Co too low in energy beside many of their compounds, so one that has been made can seem unstable, most of all where that element is among its competing phases. In our tests, the formation energies of CoSb, Co₂P, Zr₂Co, HfCo₂, FeGe, FeSi and Cr₃Si lay about 0.1 to 0.2 eV per atom above measured ones, but those of Pt's alloys with Cr or Fe (CrPt₃, FePt, FePt₃ and Fe₃Pt) lay about as far below.", "The calculation leaves out spin–orbit coupling, which is strong on Rh, and can change or remove the moments, and with them the order and any gap.", "r²SCAN can give a metal moments that are too large, or that the real one lacks, and can choose the wrong order."], "structure": {"cell": {"a": 3.843, "c": 6.749}, "sites": [["Fe", "4d", 0, 0.5, 0.25], ["Ni", "2a", 0, 0, 0], ["Rh", "2b", 0, 0, 0.5]], "relaxed_in": "r²SCAN", "before_relaxation": {"source": "a calculated one from the Alexandria database", "space_group": "I4/mmm", "cell": {"a": 3.707, "c": 7.238}, "sites": [["Fe", "4d", 0, 0.5, 0.25], ["Ni", "2a", 0, 0, 0], ["Rh", "2b", 0, 0, 0.5]]}}, "values": {"formation_energy_eV_per_atom": -0.113, "energy_above_hull_meV_per_atom": 72, "cohesive_energy_eV_per_atom": 4.97, "band_gap_eV": 0.0, "states_at_fermi_level_per_eV_per_atom": 0.8, "unenhanced_sommerfeld_coefficient_mJ_per_K2_per_mol_of_atoms": 1.89, "density_g_per_cm3": 9.11, "volume_Å3_per_atom": 12.46, "magnetic_order": "ferromagnetic", "kind_of_order_is_decided_in_this_method": true, "net_moment_μB_per_formula_unit": 7.88, "dimensions_of_bonding": 3, "is_polar": false, "nearest_neighbours_Å": {"Fe–Ni": 2.56, "Fe–Rh": 2.56}, "neighbours": {"Fe": "4 Ni at 2.56 Å, 4 Rh at 2.56 Å and 4 Fe at 2.72 Å [cuboctahedron]", "Ni": "8 Fe at 2.56 Å and 4 Rh at 2.72 Å [cuboctahedron]", "Rh": "8 Fe at 2.56 Å and 4 Ni at 2.72 Å [cuboctahedron]"}, "shortest_distances_of_other_pairs_Å": {"Ni–Ni": 3.84, "Rh–Rh": 3.84}, "lowest_mixture_of_other_formulas": [{"formula": "Fe5Rh3", "space_group": "Cmmm", "share_of_atoms": 0.667, "formation_energy_eV_per_atom": -0.212, "structure_is_from": "Alexandria"}, {"formula": "FeNi3", "space_group": "Pm-3m", "share_of_atoms": 0.333, "formation_energy_eV_per_atom": -0.13, "structure_is_from": "the Materials Project"}], "energy_above_that_mixture_meV_per_atom": 72}, "run_times": {"relaxation_and_ground_state": ["The learned potential PET-OMat, first guess at the structure, which DFT may not use (4 atoms): 8 s on 4 vCPUs (AMD EPYC).", "r²SCAN single point, 11 runs: from 6 s (4 atoms, 800 k-points, light settings) to 21 s (8 atoms, 432 k-points, spin-polarised, light settings) on 4 vCPUs (AMD EPYC), summing to 2.2 min.", "r²SCAN single point, 3 runs (spin-polarised, light settings): from 9 s (8 atoms, 500 k-points) to 14 s (16 atoms, 216 k-points) on 16 vCPUs (AMD EPYC), summing to 34 s.", "r²SCAN relaxation, 2 runs (4 atoms, 800 k-points, spin-polarised): 22 s (5 steps) and 23 s (8 steps) on 4 vCPUs (AMD EPYC).", "r²SCAN relaxation, 3 runs (spin-polarised): from 18 s (4 atoms, 4,500 k-points, 4 steps) to 25 s (8 atoms, 400 k-points, 7 steps) on 16 vCPUs (AMD EPYC), summing to 64 s.", "r²SCAN single point with band energies (4 atoms, 4,500 k-points, bands at 392 k-points, spin-polarised): 15 s on 16 vCPUs (AMD EPYC).", "Together these used 42 vCPU-minutes."]}}